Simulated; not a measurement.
{"formula": "Ti2Pd2InAl", "space_group": "P-6m2", "property": "orbital make-up of the electronic states", "method": {"name": "r²SCAN, with Löwdin's projections of the states", "program": "our DFT code", "known_error": "In our tests on 61 crystals, our DFT code and VASP agreed within 0.05 eV on a centre and 1 point on a share nine times in ten, but another choice of orbitals often changes a share by 10 to 60% of itself, and typically moves a centre by 0.1 eV, or by 0.3 for an early metal's d and 0.7 for a metal's p."}, "notes": ["Our DFT code projects the states on free atoms' orbitals, made orthogonal by Löwdin's method, and our own script averages over energy, so counts and shares are approximate.", "A shell's centre is the mean energy of the middle 80% of its filled states, over all its element's atoms, and its marks are the means around their 10% and 90% points. Its count includes its share of the bonds, so a formally empty shell has one too.", "Energies are from the Fermi level, and states are counted down to −12 eV, or −17 for Ti 3d, In 5s, In 5p and Al 3p. A shell may have gaps between its marks, so its centre is a mean and needn't be a level. Weight in a distant band can pull a mark far out, and the centre too.", "Densities of states are of both spins, and are converged to about 5%, except beside narrow peaks and in dips. Those at the Fermi level are averaged over about 0.1 eV, so beside a steep edge they take in its tail.", "The rest of the states lies in shells that aren't named, such as most elements' outer s, or in no orbital, as between the atoms. Most metals' empty p shells aren't projected on, so their neighbours' counts and shares take in part of that weight.", "These states are calculated without spin–orbit coupling, which would split In 5p.", "The remaining notes are on the crystal's structure and ground state.", "r²SCAN can give a metal moments that are too large, or that the real one lacks, and can choose the wrong order."], "structure": {"cell": {"a": 4.527, "c": 5.552}, "sites": [["Ti", "2g", 0, 0, 0.2381], ["Pd", "1c", "1/3", "2/3", 0], ["Pd", "1f", "2/3", "1/3", 0.5], ["In", "1d", "1/3", "2/3", 0.5], ["Al", "1e", "2/3", "1/3", 0]], "relaxed_in": "r²SCAN", "starting_structure": "a calculated one from the Open Quantum Materials Database"}, "values": {"filled_shells": {"Ti 3d": {"electrons_per_atom": 2.8, "centre_eV": -1.72, "lower_mark_eV": -4.7, "upper_mark_eV": -0.3}, "Pd 4d": {"electrons_per_atom": 9.2, "centre_eV": -3.82, "lower_mark_eV": -5.0, "upper_mark_eV": -2.4}, "In 5s": {"electrons_per_atom": 1.2, "centre_eV": -6.47, "lower_mark_eV": -8.3, "upper_mark_eV": -1.9}, "In 5p": {"electrons_per_atom": 2.5, "centre_eV": -3.06, "lower_mark_eV": -6.0, "upper_mark_eV": -0.6}, "Al 3p": {"electrons_per_atom": 2.4, "centre_eV": -2.98, "lower_mark_eV": -5.9, "upper_mark_eV": -0.6}}, "states_at_the_fermi_level_per_eV_per_atom": 0.65, "mean_states_per_eV_per_atom_in_ranges_from_the_fermi_level": {"−1.5 to 0 eV": 0.66, "−0.3 to 0 eV": 0.62, "0 to 0.3 eV": 0.66, "0 to 1.5 eV": 0.98}, "shares_at_the_fermi_level_percent": {"Ti 3d": 64, "Pd 4d": 11, "Al 3p": 9, "In 5p": 8, "In 5s": 1, "the rest": 7}, "states_at_the_fermi_level_per_eV_per_atom_of_its_element": {"Ti 3d": 1.25, "Pd 4d": 0.22, "In 5s": 0.028, "In 5p": 0.33, "Al 3p": 0.33}}, "ground_state": {"method": "r²SCAN", "program": "our DFT code", "energy_above_hull_meV_per_atom": 31, "magnetic_order": "antiferromagnetic"}, "notes_on_the_results": {"notes": ["Within 1.5 eV of the Fermi level the density of states, per eV and atom and averaged over about 0.1 eV, is highest (1.30) at +0.80 eV. Within 1.5 eV of the Fermi level it is lowest (0.39) at −0.55 eV."]}, "run_times": {"this_property": ["Our DFT code, r²SCAN single point with density of states (24 atoms, 128 k-points, 960-point k-mesh for the density of states, spin-polarised): 4.2 min on 16 vCPUs (AMD EPYC)."]}}